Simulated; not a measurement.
{"formula": "Bi3TiO7", "space_group": "C222_1", "property": "relaxed structure and formation energy", "method": {"name": "r²SCAN", "program": "dft", "known_error": "On oxides and halides in our tests, it missed measured formation enthalpies by 0.07 eV per atom and volumes by 1% on average. Its competing phases and elements may have used one too. Put on one zero, their energies agreed within 0.13 meV per atom in nine of ten, but about one magnetic run in fifty ended in another state."}, "notes": ["The values with spin–orbit coupling rest on a further run, with no atom moved and the spins started along c. All the others leave it out. In our tests on four compounds of Pb, formation energies lay 0.12 eV per atom below measured enthalpies on average without the coupling, and 0.03 below with it.", "The hull is built from a list of measured and predicted phases of these elements, in the same method. Most of those were relaxed by a learned potential and then loosely by DFT, which in a few left the potential's cell as it was.", "In our tests the cohesive energies of 22 transition metals missed by 0.4 eV per atom on average, and a compound carries its elements' errors in proportion.", "Without spin–orbit coupling, which lowers free atoms of Tl, Pb, Bi and Po, the cohesive energy is too high.", "The states at the Fermi level are averaged over about 0.1 eV.", "A label such as Bi1 counts that element's sites, in the structure's order.", "The formation energy is relative to rhombohedral Bi, ω-Ti (lower in r²SCAN than its usual form) and O₂ molecules.", "Our list of phases has no other structure of this formula, so none was compared.", "Without a U, r²SCAN can turn an insulating oxide or halide with moments into a metal.", "r²SCAN can give a metal moments that are too large, or that the real one lacks, and can choose the wrong order."], "caution": "Some of these results are doubtful; see the notes after them.", "values": {"formation_energy_eV_per_atom": -1.75, "energy_above_hull_meV_per_atom": 68, "cohesive_energy_eV_per_atom": 4.61, "band_gap_eV": 0.0, "states_at_fermi_level_per_eV_per_atom": 0.38, "unenhanced_sommerfeld_coefficient_mJ_per_K2_per_mol_of_atoms": 0.9, "density_g_per_cm3": 8.48, "volume_Å3_per_atom": 14.01, "magnetic_order": "ferromagnetic", "kind_of_order_is_decided_in_this_method": false, "net_moment_μB_per_formula_unit": 0.37, "formation_energy_with_spin_orbit_eV_per_atom": -1.615, "band_gap_with_spin_orbit_eV": 0.0, "dimensions_of_bonding": 3, "is_polar": false, "nearest_neighbours_Å": {"Ti–O": 1.88, "Bi–O": 2.22}, "neighbours": {"Bi1": "6 O (2 at 2.28, 2 at 2.43 and 2 at 2.45 Å)", "Bi2": "7 O at 2.22 to 2.62 Å", "Ti": "6 O (2 at 1.88, 2 at 1.98 and 2 at 2.13 Å) [TiO₆ octahedron, uneven bonds, angles 74 to 99°]", "O1 and O3": "4 Bi at 2.22 to 2.45 Å", "O2": "2 Ti at 1.98 Å (144° apart) and 2 Bi at 2.62 Å", "O4": "1 Ti at 1.88 Å and 2 Bi at 2.26 and 2.46 Å", "O5": "1 Ti at 2.13 Å and 3 Bi (1 at 2.22, 1 at 2.28 and 1 at 2.56 Å)"}, "shortest_distances_of_other_pairs_Å": {"Bi–Ti": 3.52, "Bi–Bi": 3.57, "Ti–Ti": 3.76}, "lowest_mixture_of_other_formulas": [{"formula": "Bi4Ti3O12", "space_group": "Aea2", "share_of_atoms": 0.576, "formation_energy_eV_per_atom": -2.29, "structure_is_from": "the Materials Project"}, {"formula": "Bi4O7", "space_group": "P-1", "share_of_atoms": 0.333, "formation_energy_eV_per_atom": -1.197, "structure_is_from": "the Materials Project"}, {"formula": "BiO2", "space_group": "C2/c", "share_of_atoms": 0.091, "formation_energy_eV_per_atom": -1.1, "structure_is_from": "the Materials Project"}], "energy_above_that_mixture_meV_per_atom": 68}, "structure": {"cell": {"a": 7.759, "b": 10.573, "c": 7.514}, "sites": [["Bi", "4a", 0.0512, 0, 0], ["Bi", "8c", 0.2344, 0.2649, 0.7602], ["Ti", "4a", 0.5126, 0, 0], ["O", "4b", 0, 0.1411, 0.25], ["O", "4b", 0, 0.5575, 0.25], ["O", "4b", 0, 0.8559, 0.25], ["O", "8c", 0.17, 0.3685, 0.0464], ["O", "8c", 0.2055, 0.3813, 0.4634]], "relaxed_in": "r²SCAN", "before_relaxation": {"source": "a calculated one from the Alexandria database", "space_group": "C222_1", "cell": {"a": 7.846, "b": 10.683, "c": 7.566}, "sites": [["Bi", "4a", 0.051, 0, 0], ["Bi", "8c", 0.2336, 0.2664, 0.7594], ["Ti", "4a", 0.5134, 0, 0], ["O", "4b", 0, 0.1395, 0.25], ["O", "4b", 0, 0.557, 0.25], ["O", "4b", 0, 0.8567, 0.25], ["O", "8c", 0.1709, 0.3691, 0.0447], ["O", "8c", 0.2041, 0.3803, 0.4674]]}}, "notes_on_the_results": {"notes": ["A learned potential took the relaxation's first steps, and DFT finished it. Its relaxation looked for no distortion of lower symmetry, except any that an order of spins or orbitals brings. A separate calculation of its harmonic phonons, in the same method, gave an imaginary mode. That may mean that the crystal would distort at 0 K, but in a metal or a magnet it can also be only an error of that calculation. These values are for the structure as given.", "Through its 6 O, Bi1 shares edges with 6 Bi and 1 Ti, and corners with 4 Bi (Bi–O–Bi 113 to 121°). Through its 7 O, Bi2 shares edges with 5 Bi and 2 Ti, and corners with 3 Bi and 2 Ti. Through its 6 O, Ti shares edges with 5 Bi, and corners with 4 Bi and 2 Ti (Ti–O–Ti 144°).", "The relaxed crystal is itself among the listed phases, one from Alexandria.", "The magnetic order is undecided, since the lowest states are too close to rank with confidence.", "Its Fermi level lies about 0.4 eV below a gap of about 2.1 eV, with 2 holes between them for every 22 atoms.", "Its states at the Fermi level have no value with spin–orbit coupling, since the ground state and the further runs with it and without it don't all have the same net moment, which may or may not be the coupling's doing."]}, "run_times": {"relaxation_and_ground_state": ["The learned potential PET-MAD, first guess at the structure, which DFT may not use (22 atoms): 10 s on 4 vCPUs (Intel Xeon).", "r²SCAN single point, 10 runs: from 16 s (22 atoms, 60 k-points, light settings) to 2.1 min (22 atoms, 60 k-points, spin-polarised, light settings) on 4 vCPUs (Intel Xeon), summing to 10 min.", "r²SCAN single point (44 atoms, 32 k-points, spin-polarised, light settings): 4 s on one H100 GPU.", "r²SCAN single point (22 atoms, 300 k-points, spin-polarised): 60 s on 16 vCPUs (AMD EPYC).", "r²SCAN relaxation (22 atoms, 128 k-points, spin-polarised, 7 steps): 6 s on one H100 GPU.", "r²SCAN single point with band energies (22 atoms, 300 k-points, bands at 140 k-points, spin-polarised): 69 s on 16 vCPUs (AMD EPYC).", "r²SCAN single point with band energies (22 atoms, 300 k-points, bands at 11 k-points, spin-polarised): 5.4 min on 4 vCPUs (Intel Xeon Platinum 8375C).", "r²SCAN single point with density of states (22 atoms, 64 k-points, 512-point k-mesh for the density of states, spin-polarised): 2.4 min on 4 vCPUs (Intel Xeon 6975P-C).", "r²SCAN+SOC single point with density of states (22 atoms, 64 k-points, 512-point k-mesh for the density of states): 26 s on one H100 GPU.", "Together these used 1.8 vCPU-hours and 36 s of an H100."]}}